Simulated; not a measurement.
{"formula": "La3Ni7Si4", "space_group": "C2/m", "property": "electric field gradients and quadrupole couplings", "method": {"name": "r²SCAN", "program": "our DFT code", "known_error": "In our tests on 74 crystals, 83 quadrupole couplings of various elements lay typically 10% from the measured ones, and within 25% four times in five, though small ones can be far off."}, "notes": ["The gradients are for atoms at rest. Vzz is the tensor's principal value of largest size. A coupling is the size of eQVzz/h, for the isotope's tabulated quadrupole moment Q (Stone, IAEA, INDC(NDS)-0833, 2021). A site's number counts its element's sites in the structure's order.", "The gradient at Ni1, Ni2, Ni3 and Ni4 is less sure than the known error says. In our repeats of gradients over 0.3 × 10²¹ V/m² that passed our other checks, our DFT code's and VASP's sizes differed by over a quarter at 17 of 48 sites of Ni and 12 of 44 of Ir, against 4% of all others."], "caution": "Some of these results are doubtful; see the notes after them.", "structure": {"cell": {"a": 15.837, "b": 3.953, "c": 9.924, "beta": 132.49}, "sites": [["La", "2a", 0, 0, 0], ["La", "4i", 0.3064, 0, 0.3005], ["Ni", "2c", 0, 0, 0.5], ["Ni", "4i", 0.1223, 0, 0.4034], ["Ni", "4i", 0.3021, 0, 1.0044], ["Ni", "4i", 0.4995, 0, 0.7087], ["Si", "4i", 0.1018, 0, 0.8199], ["Si", "4i", 0.3231, 0, 0.6368]], "relaxed_in": "r²SCAN", "starting_structure": "a guess, made by putting other elements into a known structure and scaling its cell"}, "values": {"sites": {"La1": {"Vzz_1e21_V_per_m2": -20.1, "asymmetry": 0.27, "Vzz_axis": "at 22° to its shortest bond (to Ni)", "isotope": "139La", "quadrupole_coupling_size_MHz": 100, "highest_NQR_line_MHz": 21.3}, "La2": {"Vzz_1e21_V_per_m2": 13.5, "asymmetry": 0.77, "Vzz_axis": "at 89° to its shortest bond (to Ni)", "isotope": "139La", "quadrupole_coupling_size_MHz": 67.4, "highest_NQR_line_MHz": 13.5}, "Ni1": {"Vzz_1e21_V_per_m2": 3.09, "asymmetry": 0.95, "isotope": "61Ni", "quadrupole_coupling_size_MHz": 12.1, "highest_NQR_line_MHz": 6.91}, "Ni2": {"Vzz_1e21_V_per_m2": -4.89, "asymmetry": 0.6, "isotope": "61Ni", "quadrupole_coupling_size_MHz": 19.2, "highest_NQR_line_MHz": 10.1}, "Ni3": {"Vzz_1e21_V_per_m2": 3.34, "asymmetry": 0.62, "isotope": "61Ni", "quadrupole_coupling_size_MHz": 13.1, "highest_NQR_line_MHz": 6.95}, "Ni4": {"Vzz_1e21_V_per_m2": -4.04, "asymmetry": 0.75, "isotope": "61Ni", "quadrupole_coupling_size_MHz": 15.8, "highest_NQR_line_MHz": 8.62}, "Si1": {"Vzz_1e21_V_per_m2": -1.77, "asymmetry": 0.56}, "Si2": {"Vzz_1e21_V_per_m2": -3.31, "asymmetry": 0.74}}}, "ground_state": {"method": "r²SCAN", "program": "our DFT code", "energy_above_hull_meV_per_atom": 95, "magnetic_order": "none"}, "notes_on_the_results": {"notes": ["At Ni1, Ni2, Ni3, Ni4, Si1 and Si2, a coarser mesh of k-points may change the gradient by up to a quarter, or by 0.04 × 10²¹ V/m² where it is small.", "Where the asymmetry is near 1, Vzz's sign and axis say little.", "The remaining notes are on the crystal's structure and ground state.", "The crystal's relaxation moved far from the starting structure."]}, "run_times": {"this_property": ["Our DFT code, r²SCAN single point with electric field gradients, 2 runs (14 atoms): 23 s (400 k-points) and 73 s (882 k-points) on 16 vCPUs."]}}